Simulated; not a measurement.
{"formula": "Np3P4", "space_group": "I-43d", "property": "magnetic ground state among collinear orders", "method": {"name": "r²SCAN", "program": "dft", "known_error": "On compounds of Ce, Yb and the actinides in our tests, it told rightly whether a magnet has a net moment or is an antiferromagnet in 29 of 41, and gave moments to 30 of 43 that have no magnetic order. Its competing phases and elements may have used any of our builds. Put on one zero, their energies agreed within 0.13 meV per atom in nine of ten, but about one magnetic run in fifty ended in another state."}, "notes": ["The moments are spins alone, and a site's is that within a sphere whose radius is about 0.4 of its atom's shortest bond.", "The values with spin–orbit coupling rest on a further run, with no atom moved and the spins started along c. All the others leave it out. A small change in an actinide's spin doesn't show that the coupling matters little.", "A partly filled 5f shell has several states in r²SCAN, and a calculation can end in one that is up to 0.1 eV per atom above the lowest, with another gap and another ranking of the magnetic orders.", "The moments on neptunium are the spins alone, without the orbital moment, which opposes the spin and is usually as large or larger. The real moments on neptunium, and their order, may be quite different, or they may vanish.", "The ground state's two gaps alone don't show whether spin–orbit coupling has inverted the bands.", "With spin–orbit coupling a gap in r²SCAN is usually too narrow, unless the bands are inverted, so it needn't be nearer the real one than the gap without."], "caution": "Some of these results are doubtful; see the notes after them.", "values": {"magnetic_order": "ferromagnetic", "kind_of_order_is_decided_in_this_method": true, "net_moment_μB_per_formula_unit": 9.0, "magnetisation_T": 0.73, "site_moments_μB": {"Np": 3.02, "P": -0.2}, "with_spin_orbit": {"sizes_of_spin_moments_μB": {"Np": 2.84, "P": 0.17}, "net_spin_moment_μB_per_formula_unit": 8.61}, "without_it_on_the_same_k_points": {"sizes_of_spin_moments_μB": {"Np": 3.02, "P": 0.2}, "net_spin_moment_μB_per_formula_unit": 9.0}}, "structure": {"cell": {"a": 8.306}, "sites": [["Np", "12a", 0.375, 0, 0.25], ["P", "16c", 0.0796, 0.0796, 0.0796]], "relaxed_in": "r²SCAN", "starting_structure": "a calculated one from the Alexandria database"}, "ground_state": {"method": "r²SCAN", "program": "dft", "energy_above_hull_meV_per_atom": 59}, "notes_on_the_results": {"notes": ["By their coarse meshes of k-points, the list's energies can be several meV off.", "This is the lowest state found from five collinear starts. The list's distances and energies, per Np, are from rougher runs with fewer k-points, on the structure relaxed from parallel spins. With the two compared states relaxed and with the full k-points, the best other state lies 2.8 meV per Np higher. The list leaves out further states, from +58 up. In the list, the states at +19.6, +29 and +52 are metals.", "The best other state, which lay at +19.6 meV per Np in the rougher runs, has relaxed into a structure that differs from the ground state's by a strain of up to 1.6% and shifts of up to 0.04 Å. Whether parallel spins would gain by that change too isn't known.", "In r²SCAN, a gap as narrow as this crystal's is often half the real one, or less."]}}